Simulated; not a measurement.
{"material": "amorphous SiO₂/largely crystalline HfO₂ with an oxide layer of 50% Dy and 50% Ti", "family": "dipole layers between amorphous silica and largely crystalline hafnia", "design": {"dopant": "Dy", "codopant": "Ti", "share": 50}, "added_cations_1e14_per_cm2": {"Dy": 3.63, "Ti": 3.63}, "method": "Learned potentials made this structure. NEP89 quenched the two films, and PET-MAD relaxed them, and then, with every mass set to 25 u, melted the middle of the stack at 5000 K, held it at 3200 K for 4.5 ps, cooled it to 1400 K in 9 ps and then to 100 K, and relaxed it. r²SCAN in our DFT code at 500 eV (PAW, Γ point, dipole correction) then relaxed it for up to 12 steps, towards 0.12 eV/Å. Atoms tagged 0 stayed where the potentials put them, and those tagged 2 moved as one body. The undoped stacks' and crystalline oxides' values were calculated beforehand in our DFT code, with the same PAW files. A threshold shift is the vacuum step of a blank, which is the same stack with a layer of HfO₂, less this stack's. The learned potential is poor for open 4f shells, so it melted Y in place of Dy, and only the DFT relaxation tells the two apart. There Dy is trivalent, with its 4f electrons held in the core, so their levels are left out of the gap.", "check_against_measurements": "This method missed its check: for six elements, differences between mean shifts were 0.32 V off, where 0.25 was allowed and predicting no change gives 0.44. That supports a large change's direction, and not its size. The other quantities are unchecked. Measured with Dy alone, in other stacks: about −0.25 V from a 1 nm cap, of which an unknown share reached the interface (Van Elshocht et al., Journal of Vacuum Science and Technology B 27, 209, 2009). Measured with Ti alone, in other stacks: about +0.25 V for 1 nm of its oxide (Maeng et al., Applied Physics Letters 96, 082905, 2010).", "limits": "There is no silicon channel, gate metal or fixed charge, and the layer was put at the interface by hand. The potentials have no explicit long-range electrostatics. PET-MAD's energies favour large dipoles more than r²SCAN's do, so it probably exaggerates differences between layers. The slab's free faces can set its gap. The melt's height is fixed by an assumed volume for each oxide, which the added thickness mostly repeats.", "note": "This is one small glass. Its step scatters from glass to glass by 0.6 to 1.2 V, depending on the layer, so only the mean of many is a prediction. A state's shares are as our DFT code divides it among the atoms, and another division would give other shares.", "caution": "Some of these results are doubtful; see the notes after them.", "zero_of_the_shifts": "The blank only adds HfO₂ to HfO₂, which should shift nothing, yet its vacuum step lies 0.26 ± 0.05 V from that of the stack with no layer, for an unknown cause. So the zero of these shifts is unsure by about that much, and those from the blank were mostly more negative than the measured ones. This layer's mean shift is negative from the blank and positive from the stack with no layer, so the calculation doesn't show which way it moves a threshold.", "threshold_shift_of_all_cells_V": {"mean": -0.219, "standard_error": 0.068, "cells": 127, "mean_from_the_stack_with_no_layer": 0.053}, "r2SCAN": {"vacuum_step_hafnia_less_silica_eV": -0.69, "slab_gap_eV": 3.302, "highest_filled_state_shares": {"Si": 0.0, "O": 0.96, "Hf": 0.04, "Dy": 0.0, "Ti": 0.0}, "lowest_empty_state_shares": {"Si": 0.0, "O": 0.23, "Hf": 0.07, "Dy": 0.01, "Ti": 0.69}, "threshold_shift_V": -1.089, "largest_force_left_eV_per_angstrom": 0.11, "dopants": {"Dy": {"effective_coordination_number": 5.94, "oxygen_bond_angstrom": 2.305, "share_of_its_oxygens_on_Si": 0.5, "share_of_its_oxygens_on_Hf": 0.68}, "Ti": {"effective_coordination_number": 4.33, "oxygen_bond_angstrom": 1.862, "share_of_its_oxygens_on_Si": 0.0, "share_of_its_oxygens_on_Hf": 0.88}}, "Si_O_Si_bridges": 41, "oxygens_on_one_Si": 14, "O_O_bonds": 0}, "structure_from_the_learned_potentials": {"cell_angstrom": [10.5, 10.5, 29.0], "elements": "Si O O Si O O O O O O O O O O Si O O O O Si O Si O Si O O O Si O O Si O Si Si O O O O O Si O O Si Si Si Si Si O O O O O O Si Si O O O Si Si Si Si O O O O O O Si Si O O O O O Hf O O Hf Hf O O O Hf Hf O Hf O Hf O O Hf O O O O O O O O O O Hf Hf O Hf O Hf Hf Hf O O Hf O O O O O O O O Hf O O O O O O Hf O O Hf O Hf Hf O Hf O Hf Hf Hf O O O O Dy O Ti O O O O O O O O Ti O O O Ti Dy Ti O Dy Dy", "tags": "0110000011001011011111110101001001100110111010111110011011000011000001101222211212122212221112222212212111211111211122111211212112221111222121221111111111111111111111", "positions_angstrom": [[5.218, 5.362, 7.949], [1.731, 4.561, 13.657], [8.072, 3.728, 9.269], [4.324, 3.213, 6.06], [1.137, 1.319, 5.875], [6.629, 0.207, 6.078], [0.399, 10.289, 8.03], [4.559, 6.758, 7.39], [1.722, 5.367, 9.194], [1.468, 9.53, 13.359], [2.836, 3.386, 5.418], [2.194, 7.564, 6.606], [0.876, 8.004, 9.784], [7.838, 1.337, 8.195], [1.575, 3.708, 9.142], [9.75, 5.874, 9.993], [4.456, 1.588, 6.188], [9.128, 9.272, 9.764], [6.499, 5.425, 11.944], [0.525, 0.254, 12.968], [5.253, 5.353, 9.562], [4.09, 10.12, 9.327], [2.885, 0.584, 9.811], [6.997, 2.309, 12.276], [0.028, 6.51, 5.457], [9.585, 10.125, 12.377], [10.154, 7.907, 7.611], [0.806, 6.407, 10.127], [5.563, 3.87, 5.184], [4.366, 4.037, 7.482], [9.114, 3.402, 16.844], [4.326, 9.26, 6.237], [7.028, 4.199, 5.885], [9.398, 4.614, 9.007], [1.292, 6.197, 11.66], [3.38, 8.829, 8.602], [7.637, 2.713, 6.094], [4.989, 9.902, 10.648], [7.013, 0.821, 12.885], [1.472, 2.885, 6.154], [5.25, 7.454, 11.065], [7.363, 9.174, 11.538], [5.724, 8.875, 11.63], [0.607, 7.782, 6.287], [2.438, 5.724, 12.724], [0.201, 0.11, 6.408], [8.639, 10.113, 11.045], [3.823, 5.383, 11.907], [0.202, 1.199, 14.279], [3.5, 5.678, 16.05], [1.089, 1.255, 11.794], [1.792, 2.91, 7.746], [9.182, 0.542, 6.097], [5.193, 5.84, 11.11], [7.767, 2.154, 9.603], [9.522, 5.233, 7.507], [6.54, 2.331, 10.681], [2.388, 3.054, 10.364], [10.381, 8.952, 8.843], [7.81, 1.194, 6.593], [5.103, 0.162, 6.63], [3.623, 8.076, 7.176], [10.491, 3.474, 9.387], [8.671, 1.159, 10.556], [5.194, 0.178, 8.238], [0.514, 9.245, 5.573], [6.644, 5.122, 7.18], [0.252, 3.848, 5.681], [9.777, 5.136, 5.92], [2.568, 1.585, 11.076], [3.664, 1.532, 12.2], [8.309, 4.967, 5.198], [9.17, 10.025, 18.038], [5.491, 8.588, 21.992], [5.493, 5.868, 21.807], [1.995, 7.123, 23.389], [1.994, 5.869, 21.807], [3.908, 1.987, 19.596], [8.827, 5.398, 19.638], [5.489, 1.868, 23.381], [4.211, 0.0, 17.62], [3.74, 0.574, 23.745], [9.717, 8.358, 14.464], [7.24, 9.705, 22.278], [0.242, 4.46, 22.295], [1.989, 3.343, 21.999], [1.65, 4.871, 16.11], [7.238, 3.015, 23.815], [8.988, 1.868, 23.383], [8.991, 3.346, 22.002], [8.344, 7.63, 16.805], [2.002, 1.166, 19.834], [6.339, 1.683, 18.53], [7.24, 8.269, 23.811], [1.985, 0.619, 21.794], [8.995, 5.874, 21.813], [8.988, 0.621, 21.794], [1.993, 8.59, 21.991], [0.89, 9.293, 16.497], [0.239, 3.014, 23.816], [5.49, 0.617, 21.793], [6.164, 9.009, 18.203], [3.741, 4.458, 22.288], [1.385, 8.176, 14.828], [2.358, 7.535, 18.83], [5.336, 3.445, 19.544], [3.743, 8.271, 23.81], [2.089, 5.754, 19.632], [6.94, 1.316, 16.539], [10.293, 0.488, 16.47], [7.413, 10.101, 20.11], [3.746, 4.64, 20.134], [5.492, 7.121, 23.39], [0.51, 6.478, 15.597], [7.201, 4.271, 20.14], [1.765, 0.772, 17.784], [7.238, 0.573, 23.75], [3.745, 5.826, 23.762], [8.569, 0.376, 15.6], [9.0, 5.173, 14.32], [7.804, 3.095, 15.897], [3.742, 9.706, 22.274], [5.323, 4.343, 17.82], [0.224, 5.067, 20.206], [7.242, 5.826, 23.768], [9.237, 1.965, 17.684], [8.992, 8.592, 22.0], [0.37, 10.074, 20.133], [9.332, 0.741, 19.711], [5.492, 3.342, 21.996], [0.249, 5.827, 23.771], [1.988, 1.868, 23.382], [3.043, 0.641, 15.179], [5.405, 0.021, 19.391], [2.617, 9.147, 17.733], [3.177, 8.348, 15.989], [0.243, 9.708, 22.276], [0.237, 0.573, 23.751], [8.994, 7.124, 23.396], [7.117, 4.777, 13.676], [7.241, 4.46, 22.293], [3.537, 9.897, 20.04], [3.739, 3.015, 23.811], [0.246, 8.27, 23.809], [0.296, 2.126, 19.907], [4.782, 7.292, 14.854], [5.649, 5.155, 14.977], [7.903, 8.586, 18.332], [8.336, 3.22, 12.618], [10.488, 3.428, 15.914], [5.35, 9.034, 13.206], [8.963, 4.696, 17.76], [7.244, 7.171, 14.389], [1.55, 4.865, 18.003], [2.802, 6.989, 13.708], [2.916, 3.224, 16.288], [3.414, 1.416, 16.63], [5.939, 3.053, 13.272], [8.28, 7.236, 19.466], [5.148, 2.233, 15.94], [8.97, 6.915, 15.246], [7.683, 9.504, 14.053], [4.628, 4.182, 16.196], [6.145, 10.385, 15.415], [10.28, 3.404, 13.666], [4.853, 0.96, 13.851]]}, "structure_after_r2SCAN": {"cell_angstrom": [10.5, 10.5, 29.0], "elements": "Si O O Si O O O O O O O O O O Si O O O O Si O Si O Si O O O Si O O Si O Si Si O O O O O Si O O Si Si Si Si Si O O O O O O Si Si O O O Si Si Si Si O O O O O O Si Si O O O O O Hf O O Hf Hf O O O Hf Hf O Hf O Hf O O Hf O O O O O O O O O O Hf Hf O Hf O Hf Hf Hf O O Hf O O O O O O O O Hf O O O O O O Hf O O Hf O Hf Hf O Hf O Hf Hf Hf O O O O Dy O Ti O O O O O O O O Ti O O O Ti Dy Ti O Dy Dy", "tags": "0110000011001011011111110101001001100110111010111110011011000011000001101222211212122212221112222212212111211111211122111211212112221111222121221111111111111111111111", "positions_angstrom": [[5.218, 5.362, 7.949], [1.853, 4.606, 13.57], [8.105, 3.746, 9.243], [4.324, 3.213, 6.06], [1.137, 1.319, 5.875], [6.629, 0.207, 6.078], [0.399, 10.289, 8.03], [4.559, 6.758, 7.39], [1.724, 5.435, 9.062], [1.599, 9.623, 13.039], [2.836, 3.386, 5.418], [2.194, 7.564, 6.606], [0.9, 8.041, 9.776], [7.838, 1.337, 8.195], [1.608, 3.776, 9.098], [9.763, 5.93, 9.957], [4.456, 1.588, 6.188], [9.125, 9.294, 9.738], [6.624, 5.305, 11.843], [0.618, 0.338, 12.749], [5.295, 5.374, 9.541], [4.1, 10.115, 9.319], [2.93, 0.644, 9.734], [7.092, 2.329, 12.201], [0.028, 6.51, 5.457], [9.65, 10.216, 12.288], [10.154, 7.907, 7.611], [0.829, 6.436, 10.052], [5.563, 3.87, 5.184], [4.366, 4.037, 7.482], [9.15, 3.661, 16.561], [4.326, 9.26, 6.237], [7.028, 4.199, 5.885], [9.42, 4.641, 9.011], [1.355, 6.132, 11.546], [3.38, 8.829, 8.602], [7.637, 2.713, 6.094], [4.977, 9.848, 10.645], [7.12, 0.811, 12.734], [1.472, 2.885, 6.154], [5.336, 7.407, 11.18], [7.41, 9.163, 11.495], [5.787, 8.874, 11.624], [0.607, 7.782, 6.287], [2.532, 5.731, 12.594], [0.201, 0.11, 6.408], [8.64, 10.162, 11.011], [3.918, 5.32, 11.847], [0.391, 1.29, 14.065], [3.514, 5.828, 15.817], [1.106, 1.392, 11.593], [1.792, 2.91, 7.746], [9.182, 0.542, 6.097], [5.303, 5.789, 11.103], [7.784, 2.181, 9.572], [9.522, 5.233, 7.507], [6.554, 2.349, 10.628], [2.496, 3.166, 10.285], [10.381, 8.952, 8.843], [7.81, 1.194, 6.593], [5.103, 0.162, 6.63], [3.623, 8.076, 7.176], [10.54, 3.538, 9.433], [8.714, 1.201, 10.5], [5.194, 0.178, 8.238], [0.514, 9.245, 5.573], [6.644, 5.122, 7.18], [0.252, 3.848, 5.681], [9.777, 5.136, 5.92], [2.632, 1.681, 10.964], [3.683, 1.593, 12.118], [8.309, 4.967, 5.198], [9.329, 10.343, 17.75], [5.607, 8.991, 21.703], [5.609, 6.272, 21.518], [2.111, 7.526, 23.1], [2.11, 6.273, 21.518], [3.942, 2.332, 19.179], [8.959, 5.704, 19.324], [5.605, 2.271, 23.092], [4.258, 0.136, 17.407], [3.856, 0.978, 23.456], [9.85, 8.32, 14.041], [7.356, 10.109, 21.989], [0.358, 4.864, 22.006], [2.105, 3.746, 21.71], [1.701, 4.983, 15.926], [7.354, 3.418, 23.526], [9.104, 2.271, 23.094], [9.107, 3.749, 21.713], [8.392, 8.13, 16.279], [2.07, 1.479, 19.536], [6.392, 1.972, 18.292], [7.356, 8.673, 23.522], [2.101, 1.022, 21.505], [9.111, 6.277, 21.524], [9.104, 1.024, 21.505], [2.109, 8.993, 21.702], [0.927, 9.574, 16.069], [0.355, 3.418, 23.528], [5.606, 1.02, 21.504], [6.338, 9.344, 17.942], [3.857, 4.861, 21.999], [1.446, 8.305, 14.535], [2.403, 7.834, 18.511], [5.425, 3.752, 19.277], [3.859, 8.674, 23.521], [2.204, 6.074, 19.366], [7.079, 1.578, 16.342], [10.462, 0.862, 16.174], [7.525, 10.476, 19.855], [3.876, 4.992, 19.85], [5.608, 7.525, 23.101], [0.612, 6.646, 15.451], [7.317, 4.625, 19.83], [1.812, 0.99, 17.499], [7.354, 0.976, 23.461], [3.861, 6.229, 23.473], [8.72, 0.685, 15.321], [9.254, 5.201, 14.113], [7.829, 3.434, 15.594], [3.858, 10.109, 21.985], [5.45, 4.626, 17.543], [0.337, 5.409, 19.915], [7.358, 6.23, 23.479], [9.087, 2.265, 17.449], [9.108, 8.996, 21.711], [0.478, 10.429, 19.855], [9.406, 1.065, 19.425], [5.608, 3.745, 21.707], [0.365, 6.23, 23.482], [2.104, 2.271, 23.093], [3.138, 0.792, 15.037], [5.516, 0.292, 19.144], [2.625, 9.389, 17.35], [3.221, 8.488, 15.69], [0.359, 10.111, 21.987], [0.353, 0.976, 23.462], [9.11, 7.528, 23.107], [7.285, 4.81, 13.635], [7.357, 4.863, 22.004], [3.674, 10.264, 19.856], [3.855, 3.419, 23.522], [0.362, 8.674, 23.52], [0.373, 2.458, 19.524], [4.784, 7.331, 14.626], [5.626, 5.242, 14.699], [8.076, 8.913, 17.911], [8.442, 3.224, 12.5], [10.565, 3.384, 15.718], [5.451, 9.103, 13.201], [9.13, 5.031, 17.384], [7.398, 7.016, 14.163], [1.696, 5.042, 17.811], [2.868, 7.074, 13.468], [2.976, 3.381, 16.097], [3.538, 1.611, 16.465], [6.055, 3.03, 13.235], [8.54, 7.54, 18.99], [5.23, 2.406, 15.775], [9.139, 6.974, 14.969], [7.787, 9.583, 14.053], [4.672, 4.34, 15.975], [6.296, 10.581, 15.323], [10.44, 3.438, 13.398], [4.947, 1.044, 13.735]]}, "notes_on_the_results": {"known_limit": "Where our DFT code holds a lanthanide's 4f shell in the core, it uses pslibrary's PAW files with an added f projector. That projector was set by agreement with VASP, so a repeat in VASP isn't wholly independent. "}, "run_times": ["melt and quench of 2 cells with the learned potential PET-MAD, 64 runs (166 atoms): 2,446 to 5,198 s each on 4 vCPUs (AMD EPYC, Intel Xeon).", "r²SCAN relaxation in our DFT code, 127 runs (166 atoms): 114 to 1,018 s each on 16 vCPUs (AMD EPYC, Intel Xeon).", "HSE06 single point in our DFT code, 4 runs (166 atoms): 541 to 1,932 s each on 16 vCPUs (AMD EPYC, Intel Xeon)."]}